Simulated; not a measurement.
{"formula": "SrCa2IrO6", "space_group": "P2_1/c", "property": "magnetic ordering temperature, exchange couplings and magnons", "method": {"name": "r²SCAN linear response, with a classical Monte Carlo", "program": "The DFT code and UppASD 6.0.2", "known_error": "On insulators it came within a fifth of the measured ordering temperature for 10 of 16 in our first test, but within a quarter for only 3 of 11 in a second, where it gave 0.5 to 5 times the measured one."}, "notes": ["The spins are turned slightly, with all the electrons free to relax, and the energy is mapped on E = −Σ J e·e over pairs of unit vectors, so a positive J favours parallel spins.", "The magnons are from linear spin-wave theory without anisotropy.", "The response is on a k-mesh of 45 points, with 412 empty bands and a smearing of 0.05 eV.", "Moments on 4d and 5d elements, here Ir, often shrink when they're turned far, which this model leaves out. Of the insulators on which we first tested this response against measurement, only one had such spins.", "The Curie–Weiss temperature is much rougher than an ordering temperature, and can have the wrong sign where couplings compete.", "A coupling's neighbours are the number of such pairs that an atom of its first site has, on average.", "With the same couplings, quantum spins S would have mean-field and Curie–Weiss temperatures (S + 1)/S times as large as these classical ones.", "An element's sites are numbered as they come in the structure.", "The values leave out spin–orbit coupling.", "The remaining notes are on the crystal's structure and ground state.", "With spin–orbit coupling a gap in r²SCAN is usually too narrow, so it needn't be nearer the real one than the gap without.", "The magnetic orders were compared without spin–orbit coupling, which is strong on Ir, and can change which is lowest.", "r²SCAN can choose the wrong magnetic order, or give one to a crystal that really has none."], "caution": "Some of these results are doubtful; see the notes after them.", "values": {"neel_temperature_K": 37, "mean_field_temperature_K": 60, "curie_weiss_temperature_K": -117, "model_keeps_the_order": true, "magnon_bandwidth_meV": 16, "fastest_magnon_speed_km_per_s": 11, "slowest_magnon_speed_km_per_s": 3.1, "mean_spins_with_what_they_induce_μB": {"Ir": 2.89}, "chief_couplings": [{"pair": "Ir–Ir", "distance_Å": 5.57, "neighbours": 2, "spins": "opposed", "J_meV": -4.14}, {"pair": "Ir–Ir", "distance_Å": 5.75, "neighbours": 4, "spins": "parallel", "J_meV": -1.19}, {"pair": "Ir–Ir", "distance_Å": 5.81, "neighbours": 4, "spins": "opposed", "J_meV": -3.09}, {"pair": "Ir–Ir", "distance_Å": 6.01, "neighbours": 2, "spins": "parallel", "J_meV": -1.35}, {"pair": "Ir–Ir", "distance_Å": 8.15, "neighbours": 2, "spins": "opposed", "J_meV": -0.2}, {"pair": "Ir–Ir", "distance_Å": 8.2, "neighbours": 4, "spins": "opposed", "J_meV": -0.5}]}, "structure": {"cell": {"a": 5.574, "b": 6.012, "c": 9.799, "beta": 123.74}, "sites": [["Sr", "2a", 0, 0, 0], ["Ca", "4e", 0.2175, 0.0495, 0.7293], ["Ir", "2d", 0.5, 0, 0.5], ["O", "4e", 0.1735, 0.1617, 0.4637], ["O", "4e", 0.2518, 0.7393, 0.4052], ["O", "4e", 0.4095, 0.0891, 0.2856]], "relaxed_in": "r²SCAN", "starting_structure": "a calculated one from the Alexandria database"}, "ground_state": {"method": "r²SCAN", "program": "dft", "energy_above_hull_meV_per_atom": 72, "magnetic_order": "antiferromagnetic"}, "notes_on_the_results": {"notes": ["In this calculation it is an insulator. The moments on O1 (0.18 μB), O2 (0.16 μB) and O3 (0.15 μB) count as induced, and not as spins.", "All of one atom's couplings add up to: Ir +15.5 meV. In such a sum each counts as positive where it favours this order. The model fades them out between 7 and 14 Å, and each sum is of the faded ones, though the chief couplings are given whole. In the model, parallel spins lie 23 meV per spin above this order, with the structure held.", "In the model this order is stable against every small turn, so no spiral, canting or other order lies lower.", "Couplings that oppose this order cancel 33% of those that favour it. The Monte Carlo's figure is sensitive to errors in that share.", "In our tests this response put near neighbours' couplings up to about 4 meV too far in favour of the order that it started from. With couplings as weak as these, that can decide whether the order is stable, and raise its temperature and its magnons' energies and speeds.", "The remaining notes are on the crystal's structure and ground state.", "The ground state's band edges weren't searched for again with spin–orbit coupling, so its gap with that may be too wide.", "Without a U, the gap in r²SCAN of a compound with moments on an open d shell can be several times too narrow."]}, "run_times": {"this_property": ["r²SCAN single point (40 atoms, 32 k-points, spin-polarised, light settings): 22 s on 16 vCPUs (AMD EPYC).", "r²SCAN single point with exchange couplings (40 atoms, 45 k-points, spin-polarised): 10 min on 16 vCPUs (AMD EPYC).", "UppASD, classical Heisenberg Monte Carlo temperature scan with the model's ground state and spin waves (4 spins and 164 couplings per cell, supercells of some thousands of spins): 52 s on 16 vCPUs (AMD EPYC).", "Together these used 3.1 vCPU-hours."]}}